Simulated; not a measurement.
{"formula": "USc2C3", "space_group": "Immm", "property": "band gap", "method": {"name": "HSE06, without phonons or spin–orbit coupling, but for the values that name the coupling", "program": "dft", "known_error": "In our three tests on gaps that end in an empty f level, HSE06 without spin–orbit coupling lay 0 to 1.1 eV above the measured optical gap."}, "notes": ["The change that spin–orbit coupling makes to the gap is from HSE06 made self-consistent with it.", "Coordinates of k are in the reciprocal axes of the conventional cell.", "The remaining notes are on the crystal's structure and ground state.", "In our tests against measurement, r²SCAN bound uranium's carbides too weakly, by 0.05 to 0.3 eV per atom, and most where they have least carbon.", "DFT can miss strong correlation in the 5f bands of uranium, so the real states at the Fermi level may be quite different."], "caution": "Some of these results are doubtful; see the notes after them.", "structure": {"cell": {"a": 3.46, "b": 4.727, "c": 10.101}, "sites": [["U", "2a", 0, 0, 0], ["Sc", "4i", 0, 0, 0.3323], ["C", "2d", 0.5, 0, 0.5], ["C", "4j", 0.5, 0, 0.1542]], "relaxed_in": "r²SCAN", "starting_structure": "a calculated one from the Alexandria database"}, "values": {"band_gap_eV": 0.22, "gap_type": "direct", "valence_top_at": "zone-boundary point k = (0.5, 0, 0.5)", "conduction_bottom_at": "zone-boundary point k = (0.5, 0, 0.5)", "least_direct_gap_eV": 0.22, "band_gap_with_spin_orbit_eV": 0.07, "least_direct_gap_with_spin_orbit_eV": 0.07}, "ground_state": {"method": "r²SCAN", "program": "dft", "energy_above_hull_meV_per_atom": 0, "band_gap_eV": 0.0, "band_gap_with_spin_orbit_eV": 0.0, "magnetic_order": "none"}, "notes_on_the_results": {"notes": ["In so narrow a gap the coupling may have inverted the bands, which this calculation doesn't check.", "The remaining notes are on the crystal's structure and ground state.", "The ground state's bands, in r²SCAN, touch or overlap only slightly, and that functional can close a real gap.", "Spin–orbit coupling takes the ground state's density of states at the Fermi level from 0.10 to 0.17 per eV per atom."]}, "run_times": {"this_property": ["HSE06 single point with band energies, 2 runs (6 atoms, 243 k-points): 42 s (bands at 5 k-points) and 67 s (bands at 10 k-points) on 16 vCPUs (AMD EPYC).", "HSE06+SOC single point with band energies, 3 runs (6 atoms, 243 k-points): from 5.0 min (bands at 2 k-points) to 7.8 min (bands at 5 k-points) on 16 vCPUs (Intel Xeon), summing to 20 min.", "Together these used 5.9 vCPU-hours."]}}